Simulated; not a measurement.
{"formula": "Hf2MnCoIr2Al2", "space_group": "P-4m2", "property": "electric field gradients and quadrupole couplings", "method": {"name": "r²SCAN", "program": "dft", "known_error": "These runs use the DFT code's usual PAW data, as the ground state did."}, "notes": ["The gradients are for atoms at rest. Vzz is the tensor's principal value of largest size. A coupling is the size of eQVzz/h, for the isotope's tabulated quadrupole moment Q (Stone, IAEA, INDC(NDS)-0833, 2021). A site's number counts its element's sites in the structure's order.", "Spin–orbit coupling is left out, which can move the gradients at and beside Hf and Ir. In our tests it moved some heavy elements' by next to nothing, and Bi's in Bi₂Se₃ by over half.", "The gradients are those of the magnetic state, whose order, uneven filling of the orbitals or slight distortion can give a site a gradient or an asymmetry that the structure's symmetry forbids. Where it makes a site's atoms differ, the largest is given. An NQR line leaves out the hyperfine field of that order, which would split it.", "The remaining notes are on the crystal's structure and ground state.", "r²SCAN puts the magnetic metals Cr, Fe and Co too low in energy beside many of their compounds, so one that has been made can seem unstable, most of all where that element is among its competing phases.", "r²SCAN can give a metal moments that are too large, or that the real one lacks, and can choose the wrong order."], "caution": "Some of these results are doubtful; see the notes after them.", "values": {"sites": {"Hf": {"Vzz_1e21_V_per_m2": -4.82, "asymmetry": 0.89, "isotope": "177Hf", "quadrupole_coupling_size_MHz": 393, "highest_NQR_line_MHz": 77.1}, "Mn": {"Vzz_1e21_V_per_m2": 0.33, "asymmetry": 0.0, "isotope": "55Mn", "quadrupole_coupling_size_MHz": 2.63, "highest_NQR_line_MHz": 0.789}, "Co": {"Vzz_1e21_V_per_m2": 0.2, "asymmetry": 0.0, "isotope": "59Co", "quadrupole_coupling_size_MHz": 2.07, "highest_NQR_line_MHz": 0.444}, "Ir1": {"Vzz_1e21_V_per_m2": -1.63, "asymmetry": 0.0, "Vzz_axis": "along c", "isotope": "191Ir", "quadrupole_coupling_size_MHz": 32.2, "highest_NQR_line_MHz": 16.1}, "Ir2": {"Vzz_1e21_V_per_m2": 3.18, "asymmetry": 0.0, "Vzz_axis": "along c", "isotope": "191Ir", "quadrupole_coupling_size_MHz": 62.8, "highest_NQR_line_MHz": 31.4}, "Al": {"Vzz_1e21_V_per_m2": -0.43, "asymmetry": 0.12, "isotope": "27Al", "quadrupole_coupling_size_MHz": 1.53, "highest_NQR_line_MHz": 0.458}}}, "structure": {"cell": {"a": 4.395, "c": 6.344}, "sites": [["Hf", "2g", 0, 0.5, 0.2568], ["Mn", "1a", 0, 0, 0], ["Co", "1c", 0.5, 0.5, 0.5], ["Ir", "1b", 0.5, 0.5, 0], ["Ir", "1d", 0, 0, 0.5], ["Al", "2g", 0, 0.5, 0.7417]], "relaxed_in": "r²SCAN", "starting_structure": "a calculated one from the Open Quantum Materials Database"}, "ground_state": {"method": "r²SCAN", "program": "dft", "energy_above_hull_meV_per_atom": 34, "magnetic_order": "ferrimagnetic"}, "notes_on_the_results": {"notes": ["At Ir1, a coarser mesh of k-points changes the gradient by 7%.", "By Löwdin's projections in the DFT code, Ir1's d orbitals hold 8.04 electrons, and dxy + dx²−y² − (dxz + dyz)/2 − dz² is +0.01, with z along the axis of Vzz; Ir2's d orbitals hold 8.02 electrons, and dxy + dx²−y² − (dxz + dyz)/2 − dz² is −0.02, with z along the axis of Vzz. These counts move charge from anions to cations, so they compare only between sites with like neighbours, and to about 0.03 electron. A positive imbalance makes Vzz more positive, but uneven p orbitals, which aren't counted, often outweigh it.", "The gradient at Ir1 and Ir2 is less sure than the known error says.", "At Hf, Mn, Co and Al, a coarser mesh of k-points may change the gradient by up to a quarter, or by 0.04 × 10²¹ V/m² where it is small.", "Where the asymmetry is near 1, Vzz's sign and axis say little."]}, "run_times": {"this_property": ["r²SCAN single point with electric field gradients (8 atoms, 3,042 k-points, spin-polarised): 2.6 min on 16 vCPUs (Intel Xeon).", "r²SCAN single point with electric field gradients on a coarser k-mesh as a check (8 atoms, 1,400 k-points, spin-polarised): 2.5 min on 4 vCPUs (Intel Xeon).", "r²SCAN single point (8 atoms, 720 k-points, spin-polarised): 2.4 min on 4 vCPUs (AMD EPYC).", "Together these used 60 vCPU-minutes."]}}